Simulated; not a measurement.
{"formula": "TiCoNiRh", "space_group": "Pmmm", "property": "magnetic moments under pressure", "method": {"name": "r²SCAN, from cells of slightly less and more volume with the shape and atoms relaxed, at 0 K", "program": "dft", "known_error": "In our tests of r²SCAN on three strongly magnetic metals, the net moment's fall with pressure was within 12% of the measured one in two of them, but three times too small in YFe₂, and in 29 crystals whose d ln m/d ln V was 1 or more, another meta-GGA found no magnetic order in half, and typically differed by a factor of two in the rest."}, "notes": ["The remaining notes are on the crystal's structure and ground state.", "r²SCAN puts the magnetic metals Cr, Fe and Co too low in energy beside many of their compounds, so one that has been made can seem unstable, most of all where that element is among its competing phases.", "r²SCAN can give a metal moments that are too large, or that the real one lacks, and can choose the wrong order."], "values": {"log_moment_slope_with_log_volume": 1.4, "hydrostatic_bulk_modulus_GPa": 203}, "structure": {"cell": {"a": 3.722, "b": 3.634, "c": 3.699}, "sites": [["Ti", "1a", 0, 0, 0], ["Co", "1d", 0.5, 0, 0.5], ["Ni", "1g", 0, 0.5, 0.5], ["Rh", "1f", 0.5, 0.5, 0]], "relaxed_in": "r²SCAN", "starting_structure": "a calculated one from the Alexandria database"}, "ground_state": {"method": "r²SCAN", "program": "dft", "energy_above_hull_meV_per_atom": 43, "magnetic_order": "ferromagnetic"}, "notes_on_the_results": {"notes": ["With 2% less and more volume (steps of 0.02 in ln V), and the shape and atoms relaxed, in the same magnetic order, the pressure changes by +4.23 and −3.89 GPa, which is a bulk modulus of 203 GPa. Each 1% of volume changes a by 0.42%, b by 0.24% and c by 0.34%.", "The integral of the spin density's size, which is 0.76 μB per atom, changes by −2.95% when squeezed and by +2.66% when stretched, so d ln m/d ln V is 1.40. The net moment changes by −0.032 and +0.024 μB per formula unit."]}, "run_times": {"this_property": ["r²SCAN relaxation in a fixed cell, 8 runs (4 atoms, 4,056 k-points, spin-polarised, 1 step): 11 to 38 s each on 16 vCPUs, summing to 2.4 min."]}}